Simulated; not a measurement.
{"formula": "BaFe12O19", "space_group": "P6_3/mmc", "property": "the optical frequencies, with the atoms that move in each", "method": {"name": "lattice dynamics at Γ, starting from the crystal as relaxed in r²SCAN", "program": "our DFT code", "run_in": "r²SCAN", "as_run": ["Our DFT code calculated the vibrations at Γ from displacements in r²SCAN, for the relaxed crystal, in its magnetic order."], "in_general": "The harmonic frequencies at the zone centre of the primitive cell are calculated in the ground state's own method and magnetic order, for a metal or an insulator. They leave out the longitudinal shift, anharmonicity and the rest of the zone, so they can't show that a crystal is stable. Against 15 or more crystals' measurements, r²SCAN's and HSE06's highest frequency was typically 2 or 3% off, more if soft. Our DFT code gives the force constants, or VASP the forces on displaced atoms, from which our own scripts take them. The scripts impose the crystal's symmetry and the acoustic sum rule, and find the modes."}, "notes": ["Our DFT code calculated the vibrations at Γ from displacements in r²SCAN, for the relaxed crystal, in its magnetic order."], "caution": "Some of these results are doubtful; see the notes after them.", "structure": {"cell": {"a": 5.873, "c": 23.12}, "sites": [["Ba", "2c", "1/3", "2/3", 0.25], ["Fe", "2a", 0, 0, 0], ["Fe", "2b", 0, 0, 0.25], ["Fe", "4f", "1/3", "2/3", 0.5268], ["Fe", "4f", "1/3", "2/3", 0.6903], ["Fe", "12k", 0.1688, 0.3376, 0.1082], ["O", "4e", 0, 0, 0.1514], ["O", "4f", "1/3", "2/3", 0.0549], ["O", "6h", 0.8181, 0.6362, 0.25], ["O", "12k", 0.1574, 0.3148, 0.5519], ["O", "12k", 0.4988, -0.0024, 0.1496]], "relaxed_in": "r²SCAN", "starting_structure": "a measured one from the Crystallography Open Database"}, "values": {"lowest_optical_vibration_at_Γ_in_cm⁻¹": -34, "highest_vibration_at_Γ_without_the_longitudinal_shift_in_cm⁻¹": 688}, "notes_on_the_results": {"notes": ["Optical vibrations at Γ in cm⁻¹, each with the element that has the largest share of its kinetic energy: 34i (91% Fe), 31 (90% Fe), 48 (×2, 71% Fe), 51 (×2, 49% Fe), 86 (×2, 77% Fe), 90 (×2, 66% Ba), 96 (70% Fe), 97 (69% Ba), 103 (×2, 57% Ba), 114 (88% Fe), 114 (88% Fe), 118 (79% Ba), 118 (92% Fe), 118 (92% Fe), 125 (×2, 77% Fe), 127 (×2, 89% Fe), 141 (66% Fe), 162 (×2, 88% Fe), 165 (×2, 72% Fe), 166 (×2, 92% Fe), 168 (×2, 85% Fe), 170 (×2, 73% Fe), 170 (×2, 86% Fe), 176 (×2, 91% Fe), 177 (×2, 93% Fe), 187 (78% Fe), 190 (95% O), 190 (95% O), 191 (86% Fe), 205 (×2, 78% Fe), 205 (86% Fe), 207 (89% Fe), 209 (×2, 79% Fe), 211 (84% Fe), 216 (80% Fe), 219 (×2, 69% Fe), 230 (×2, 73% O), 238 (×2, 63% O), 242 (×2, 56% Fe), 246 (×2, 86% O), 253 (×2, 61% Fe), 254 (77% Fe), 259 (×2, 58% O), 265 (100% O), 265 (100% O), 270 (×2, 85% O), 273 (×2, 89% O), 274 (×2, 91% O), 276 (×2, 77% O), 285 (54% O), 288 (×2, 74% Fe), 293 (84% Fe), 306 (100% O), 306 (100% O), 307 (79% Fe), 312 (×2, 68% Fe), 317 (×2, 56% O), 323 (86% Fe), 323 (58% O), 325 (×2, 76% O), 327 (61% Fe), 335 (×2, 56% Fe), 336 (67% Fe), 340 (×2, 85% O), 343 (×2, 91% O), 345 (×2, 74% Fe), 347 (54% O), 351 (×2, 86% Fe), 351 (51% O), 372 (×2, 91% O), 375 (×2, 91% O), 380 (×2, 92% O), 385 (×2, 92% O), 392 (59% O), 397 (×2, 89% O), 398 (62% O), 398 (×2, 89% O), 398 (×2, 89% O), 399 (×2, 88% O), 403 (68% O), 409 (52% O), 420 (92% O), 420 (92% O), 422 (93% O), 422 (93% O), 439 (×2, 86% O), 440 (×2, 87% O), 440 (63% O), 442 (×2, 92% O), 442 (×2, 92% O), 450 (76% O), 454 (64% O), 462 (66% O), 477 (84% O), 478 (82% O), 484 (82% O), 494 (94% O), 498 (92% O), 519 (×2, 93% O), 519 (×2, 91% O), 522 (×2, 94% O), 522 (×2, 92% O), 538 (×2, 85% O), 539 (×2, 86% O), 540 (×2, 86% O), 543 (×2, 87% O), 570 (×2, 82% O), 571 (×2, 81% O), 575 (87% O), 589 (×2, 92% O), 590 (×2, 96% O), 591 (×2, 93% O), 593 (×2, 96% O), 596 (87% O), 596 (87% O), 622 (83% O), 649 (98% O), 650 (96% O), 653 (93% O), 653 (92% O), 660 (93% O), 660 (93% O), 662 (99% O), 662 (99% O), 687 (99% O), 688 (99% O). In a polar crystal these are the transverse frequencies.", "The lowest frequency is too near zero to tell whether the crystal would distort, since for such a vibration a real one under 58 cm⁻¹ can't be told from an imaginary one.", "By site, the lowest vibration's kinetic energy is 89% Fe2.", "With an imaginary vibration, no element's frequency in step with its copies is given, nor the root mean square of all."], "on_the_method": {"caveats": ["The lowest frequency is too near zero to tell whether the crystal would distort, since for such a vibration a real one under 58 cm⁻¹ can't be told from an imaginary one."]}}, "run_times": {"this_calculation": ["Our DFT code, r²SCAN finite-difference Γ-point phonons with their ground state (64 atoms, 54 k-points, spin-polarised): 70 min on 16 vCPUs (AMD EPYC)."]}}